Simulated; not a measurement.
{"formula": "AgAlS2", "space_group": "P3m1", "property": "Bader charges", "method": {"name": "r²SCAN, with Bader's analysis of the density", "program": "our DFT code", "known_error": "In our tests on over 100 crystals, our DFT code's and VASP's mean charges of an element differed by 0.01 e in the median, and by about 0.3 e at most, in perchlorates, where our DFT code's match a calculation with all the electrons."}, "notes": ["A Bader charge is not an oxidation state: in a salt it's usually smaller, and in an alloy it also counts how the atoms share the space.", "Our own script averages the atoms' charges, and gives any maximum of the density on a bond between two like atoms of a non-metal or metalloid to those atoms.", "The remaining notes are on the crystal's structure and ground state.", "The measured crystal that matches it was made under high pressure, and may be only metastable at normal pressure.", "A real form can lie above another if it is made at high pressure or temperature. DFT can also misrank two forms, as r²SCAN puts rutile above anatase, and hcp Co above bcc.", "r²SCAN puts Cu's and Ag's filled d levels too high, so such a compound's gap is typically 0.6 to 1.1 eV too narrow, and can close."], "structure": {"cell": {"a": 3.518, "c": 6.852}, "sites": [["Ag", "1a", 0, 0, 0], ["Al", "1b", "1/3", "2/3", 0.4651], ["S", "1a", 0, 0, 0.6461], ["S", "1c", "2/3", "1/3", 0.2613]], "relaxed_in": "r²SCAN", "starting_structure": "a measured one from the Crystallography Open Database"}, "values": {"mean_charges_e": {"Ag": 0.44, "Al": 2.36, "S": -1.4}, "mean_basin_volumes_Å3": {"Ag": 20.8, "Al": 4.6, "S": 24.0}}, "ground_state": {"method": "r²SCAN", "program": "our DFT code", "energy_above_hull_meV_per_atom": 74, "magnetic_order": "none"}, "notes_on_the_results": {"notes": ["The remaining notes are on the crystal's structure and ground state.", "The crystal lies 74 meV per atom above another structure of this formula, a measured one (COD 1509153) in space group I-42d."]}, "run_times": {"this_property": ["Our DFT code, r²SCAN single point with Bader charges (4 atoms, 576 k-points): 3 s on 4 vCPUs (AMD EPYC)."]}}